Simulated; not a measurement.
{"formula": "C4H18CaCl2O8", "space_group": "C2/c", "property": "band gap", "method": {"name": "HSE06, without phonons or spin–orbit coupling, but for the values that name the coupling", "program": "dft"}, "notes": ["Coordinates of k are in the reciprocal axes of the conventional cell."], "structure": {"cell": {"a": 12.408, "b": 10.774, "c": 8.918, "beta": 93.53}, "sites": [["Ca", "4e", 0, 0.2337, 0.25], ["H", "8f", 0.0353, 0.4502, 0.6552], ["H", "8f", 0.0572, 0.2906, 0.9262], ["H", "8f", 0.09, 0.0979, 0.5428], ["H", "8f", 0.1095, 0.0207, 0.3982], ["H", "8f", 0.1613, 0.1473, 0.0395], ["H", "8f", 0.1809, 0.3483, 0.5408], ["H", "8f", 0.1885, 0.49, 0.9998], ["H", "8f", 0.2009, 0.3907, 0.2838], ["H", "8f", 0.2273, 0.1863, 0.1822], ["C", "8f", 0.0287, 0.4422, 0.533], ["C", "8f", 0.141, 0.4256, 0.4799], ["O", "8f", 0.0341, 0.3362, 0.0132], ["O", "8f", 0.0838, 0.0999, 0.4339], ["O", "8f", 0.1291, 0.3981, 0.3225], ["O", "8f", 0.1628, 0.1399, 0.1485], ["Cl", "8f", 0.1451, 0.1664, 0.79]], "relaxed_in": "r²SCAN+rVV10", "starting_structure": "a measured one from the Crystallography Open Database"}, "values": {"band_gap_eV": 6.92, "gap_type": "indirect", "valence_top_at": "zone-boundary point k = (0.5, 0.5, 0)", "conduction_bottom_at": "Γ", "least_direct_gap_eV": 6.96, "least_direct_gap_at": "Γ", "band_gap_with_spin_orbit_eV": 6.92}, "ground_state": {"method": "r²SCAN+rVV10", "program": "dft", "energy_above_hull_meV_per_atom": 95, "band_gap_eV": 5.77, "magnetic_order": "none"}, "notes_on_the_results": {"notes": ["Spin–orbit coupling doesn't change the gap in r²SCAN on this structure, and so is taken not to change HSE06's."], "on_the_method": {"known_error": "In our tests on 19 crystals other than halides to which it gave over 6 eV, HSE06 missed the measured gap, mostly an edge of absorption, by 0.65 eV on average, and was usually too narrow."}}, "run_times": {"this_property": ["HSE06 single point with band energies (66 atoms, 12 k-points, bands at 3 k-points): 42 s on 16 vCPUs (AMD EPYC).", "r²SCAN single point, 2 runs (66 atoms): 11 s (18 k-points) and 15 s (75 k-points) on 16 vCPUs (AMD EPYC).", "r²SCAN single point with band energies, 2 runs (66 atoms, 18 k-points): 18 s (bands at 27 k-points) and 29 s (bands at 48 k-points) on 16 vCPUs (AMD EPYC).", "r²SCAN+SOC single point with band energies (66 atoms, 18 k-points, with a search for the band edges over many further k-points): 28 s on 16 vCPUs (AMD EPYC).", "Together these used 38 vCPU-minutes.", "Of these, the runs added for a study of the band edges with spin–orbit coupling (methods run: r²SCAN, r²SCAN+SOC) used 27 vCPU-minutes.", "A calculation may also rest on runs that weren't added for it."]}}